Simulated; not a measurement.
{"formula": "Ca3Ag6In5", "space_group": "Immm", "property": "optical response and colour of a metal", "method": {"name": "r²SCAN", "program": "dft", "known_error": "In our tests on 21 metals, its reflectance near 633 nm missed the measured one by 4 percentage points in the median, but by 19 to 28 in copper, TiN and AuAl₂, and in an earlier test by 38 in VN."}, "notes": ["The spectrum is that of independent particles, without local fields or spin–orbit coupling. The free electrons' damping isn't calculated, but taken as 0.1 eV. The transitions between bands are smeared by 0.1 eV, and their lifetimes, which would smooth peaks and dips, are left out.", "A reflectance is a flat surface's at normal incidence, and the colour is that of its mirror reflection in daylight. They and ε are means over polarisations. The film is free-standing and has that mean ε, and the sunlight is AM1.5G. The sphere is far smaller than the wavelength, and a value for a range is a mean over photon energy.", "r²SCAN puts the filled d bands of Ag too high, so any transitions from them begin too low, in a true metal by some tenths of an eV.", "The lowest plasmon is taken as the first energy at which ε₁ rises through zero with an ε₂ under 2, or under 5 if that zero is sharp. The strongest peak of energy loss can lie far higher. Over 8 eV ε₁ often grazes zero, so the plasmon can be many eV wide, and another zero could have counted. Its energy hasn't been tested against measurement."], "values": {"unscreened_plasma_energy_of_free_electrons_eV": 4.38, "least_unscreened_plasma_energy_over_polarisations_eV": 4.01, "polarisation_of_plasmon_and_onset": "along a", "lowest_plasmon_eV": 9.79, "interband_onset_eV": null, "reflectance_percent": {"450 nm": 60, "550 nm": 67, "633 nm": 65, "650 nm": 66}, "permittivity_at_633_nm": {"ε1": -9.6, "ε2": 15}, "interband_ε2": {"0.5 eV": 101, "0.75 eV": 59, "1 eV": 38, "1.25 eV": 29, "1.5 eV": 19, "2 eV": 15, "3 eV": 7.7, "5 eV": 4.5}, "plasmonic_quality_−ε1/ε2_at_633_nm": 0.62, "colour_CIELAB": {"L*": 85, "a*": -3, "b*": 6, "C*": 6}, "sunlight_absorbed_by_an_opaque_piece_percent": 30, "daylight_through_a_10_nm_film_percent": 30, "width_of_hyperbolic_range_eV": 0.0, "absorption_of_a_small_sphere_in_water_um2_per_um3": {"400 to 700 nm": 23, "700 to 1350 nm": 4.2}, "mean_interband_ε2_from_800_to_2500_nm": 45}, "structure": {"cell": {"a": 4.76, "b": 9.854, "c": 13.745}, "sites": [["Ca", "2a", 0, 0, 0], ["Ca", "4i", 0, 0, 0.3082], ["Ag", "4h", 0, 0.19, 0.5], ["Ag", "8l", 0, 0.2756, 0.1228], ["In", "2d", 0.5, 0, 0.5], ["In", "8l", 0, 0.3516, 0.327]], "relaxed_in": "r²SCAN", "starting_structure": "a calculated one from the Alexandria database"}, "ground_state": {"method": "r²SCAN", "program": "dft", "energy_above_hull_meV_per_atom": 19, "magnetic_order": "none"}, "notes_on_the_results": {"notes": ["The free electrons' plasma energy is 4.38 eV (4.7 along a, 4.4 along b and 4.0 along c). The plasmon is given for light polarised along a, where the crystal conducts best. With the transitions between bands, the lowest plasmon lies at 9.79 eV, where that polarisation's ε₁ rises through zero and ε₂, with the free electrons' part, is 1.1.", "For light polarised along a, the ε₂ of the transitions between bands is already over 1 at 0.3 eV, the lowest energy that is looked at, so no onset is given. A clear window, in which it stays under 1 just above the plasmon, is looked for only where the plasmon lies under 5 eV.", "At 633 nm, by axis, ε is −5.8 + 19i along a, −13 + 14i along b and −10 + 13i along c. Depending on the polarisation, it reflects 59% along a, 70% along b and 66% along c, a contrast of 11 points.", "The absorption of a small sphere of it in water has no strong, clear peak between 0.5 and 5 eV, but rises to 104 μm² per μm³ by 5 eV. The sphere's plasmon needs ε₁ near −3.5 and a small ε₂."]}, "run_times": {"this_property": ["r²SCAN single point with independent-particle optics (14 atoms, 288 k-points, 144-point k-mesh for the optics, 213 bands, k·p interpolation between the k-points): 73 s on 16 vCPUs (AMD EPYC)."]}}